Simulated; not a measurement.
{"formula": "Np3(SH)S5", "space_group": "Cmc2_1", "property": "Bader charges", "method": {"name": "r²SCAN, with Bader's analysis of the density", "program": "our DFT code", "known_error": "In our tests on over 100 crystals, our DFT code's and VASP's mean charges of an element differed by 0.01 e in the median, and by about 0.3 e at most, in perchlorates, where our DFT code's match a calculation with all the electrons."}, "notes": ["Sites are numbered by element in the order of the structure's list, and are given only where an element's atoms differ by 0.05 e or more.", "A Bader charge is not an oxidation state: in a salt it's usually smaller, and in an alloy it also counts how the atoms share the space.", "Our own script averages the atoms' charges, and gives any maximum of the density on a bond between two like atoms of a non-metal or metalloid to those atoms.", "Electrons between the atoms, as in an electride, count as an atom's unless the density has a maximum there.", "The values leave out spin–orbit coupling.", "The remaining notes are on the crystal's structure and ground state.", "A partly filled 5f shell has several states in r²SCAN, and a calculation can end in one that is up to 0.1 eV per atom above the lowest, with another gap and another ranking of the magnetic orders.", "The ground state's moments on neptunium are the spins alone, without the orbital moments that spin–orbit coupling brings. The real moments on neptunium, and their order, may be quite different, or they may vanish.", "r²SCAN puts the filled 5f levels of neptunium too high and the empty ones too low, which can close a gap, and then makes its magnetic order unreliable.", "r²SCAN can give a metal moments that are too large, or that the real one lacks, and can choose the wrong order."], "values": {"mean_charges_e": {"Np": 2.01, "H": 0.08, "S": -1.02}, "charges_of_unlike_sites_e": {"Np1": 2.05, "Np2": 1.99, "S1": -0.65, "S2": -1.08, "S3": -1.13, "S4": -1.06}, "mean_basin_volumes_Å3": {"Np": 19.7, "H": 6.6, "S": 27.6}}, "structure": {"cell": {"a": 10.694, "b": 13.196, "c": 6.559}, "sites": [["Np", "4a", 0, 0.1047, 0], ["Np", "8b", 0.183, 0.3957, 0.0994], ["H", "4a", 0, 0.2637, 0.474], ["S", "4a", 0, 0.2681, 0.2679], ["S", "4a", 0, 0.484, 0.8622], ["S", "8b", 0.1604, 0.0324, 0.2943], ["S", "8b", 0.1673, 0.2277, 0.831]], "relaxed_in": "r²SCAN", "starting_structure": "a calculated one from the Alexandria database"}, "ground_state": {"method": "r²SCAN", "program": "our DFT code", "energy_above_hull_meV_per_atom": 88, "magnetic_order": "ferromagnetic"}, "run_times": {"this_property": ["Our DFT code, r²SCAN single point with Bader charges (20 atoms, 192 k-points, spin-polarised): 17 min on 16 vCPUs (Intel Xeon)."]}}